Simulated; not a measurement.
{"formula": "Y2PdGa2", "space_group": "P4/mbm", "property": "Bader charges", "method": {"name": "r²SCAN, with Bader's analysis of the density", "program": "our DFT code", "known_error": "In our tests on over 100 crystals, our DFT code's and VASP's mean charges of an element differed by 0.01 e in the median, and by about 0.3 e at most, in perchlorates, where our DFT code's match a calculation with all the electrons."}, "notes": ["A Bader charge is not an oxidation state: in a salt it's usually smaller, and in an alloy it also counts how the atoms share the space.", "Our own script averages the atoms' charges, and gives any maximum of the density on a bond between two like atoms of a non-metal or metalloid to those atoms.", "Electrons between the atoms, as in an electride, count as an atom's unless the density has a maximum there."], "values": {"mean_charges_e": {"Y": 1.57, "Pd": -1.14, "Ga": -1.01}, "mean_basin_volumes_Å3": {"Y": 16.5, "Pd": 26.9, "Ga": 22.6}}, "structure": {"cell": {"a": 6.961, "c": 4.335}, "sites": [["Y", "4g", 0.1714, 0.6714, 0], ["Pd", "2b", 0, 0, 0.5], ["Ga", "4h", 0.3677, 0.8677, 0.5]], "relaxed_in": "r²SCAN", "starting_structure": "a calculated one from the Alexandria database"}, "ground_state": {"method": "r²SCAN", "program": "our DFT code", "energy_above_hull_meV_per_atom": 77, "magnetic_order": "none"}, "notes_on_the_results": {"notes": ["The remaining notes are on the crystal's structure and ground state.", "Another structure of this formula, one from Alexandria in space group C2/m, lies 58 meV per atom below the crystal."]}, "run_times": {"this_property": ["Our DFT code, r²SCAN single point with Bader charges (10 atoms, 400 k-points): 39 s on 4 vCPUs (Intel Xeon)."]}}